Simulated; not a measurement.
{"formula": "C20H14S2", "space_group": "P-1", "property": "band gap", "method": {"name": "HSE06, without phonons or spin–orbit coupling, but for the values that name the coupling", "program": "dft", "known_error": ""}, "notes": ["HSE06's band edges were sought on its k-mesh, at points where the ground state's bands lie at or near their edges, and where its own levels pointed to a narrower gap. So a place that symmetry doesn't fix is usually taken from those bands, and is only rough.", "Coordinates of k are in the reciprocal axes of the conventional cell."], "structure": {"cell": {"a": 8.901, "b": 8.996, "c": 11.567, "alpha": 92.87, "beta": 110.2, "gamma": 117.27}, "sites": [["C", "2i", 0.0055, 0.0153, 0.2786], ["C", "2i", 0.0529, 0.2115, 0.612], ["C", "2i", 0.0643, 0.9138, 0.3451], ["C", "2i", 0.0995, 0.3849, 0.0871], ["C", "2i", 0.1093, 0.3588, 0.9716], ["C", "2i", 0.1697, 0.009, 0.746], ["C", "2i", 0.2269, 0.2346, 0.6355], ["C", "2i", 0.2345, 0.5394, 0.1793], ["C", "2i", 0.2421, 0.5806, 0.3055], ["C", "2i", 0.2536, 0.4857, 0.9483], ["C", "2i", 0.2875, 0.1339, 0.703], ["C", "2i", 0.3255, 0.1101, 0.1064], ["C", "2i", 0.3515, 0.9703, 0.1241], ["C", "2i", 0.378, 0.6666, 0.1558], ["C", "2i", 0.3885, 0.6394, 0.0402], ["C", "2i", 0.3909, 0.8575, 0.6752], ["C", "2i", 0.4143, 0.7172, 0.6937], ["C", "2i", 0.4428, 0.267, 0.1973], ["C", "2i", 0.4848, 0.1699, 0.7385], ["C", "2i", 0.4921, 0.9843, 0.234], ["H", "2i", -0.0091, 0.2891, 0.1095], ["H", "2i", 0.0097, 0.2926, 0.5607], ["H", "2i", 0.0059, 0.2399, 0.8987], ["H", "2i", 0.0971, 0.1152, 0.2468], ["H", "2i", 0.2007, 0.9325, 0.3637], ["H", "2i", 0.2131, 0.9278, 0.797], ["H", "2i", 0.2144, 0.0966, 0.0206], ["H", "2i", 0.2601, 0.4639, 0.8575], ["H", "2i", 0.2619, 0.8495, 0.052], ["H", "2i", 0.3155, 0.3304, 0.5995], ["H", "2i", 0.2804, 0.8442, 0.589], ["H", "2i", 0.3205, 0.5961, 0.6214], ["H", "2i", 0.4243, 0.3766, 0.1828], ["H", "2i", 0.5001, 0.7372, 0.0216], ["S", "2i", 0.0874, 0.4624, 0.3583], ["S", "2i", 0.4412, 0.7764, 0.3942]], "relaxed_in": "r²SCAN+rVV10", "starting_structure": "a measured one from the Crystallography Open Database"}, "values": {"band_gap_eV": 3.04, "gap_type": "indirect, but nearly direct", "valence_top_at": "near k = (0.27, 0.42, −0.5)", "conduction_bottom_at": "zone-boundary point k = (0, 0, 0.5)", "least_direct_gap_eV": 3.05, "least_direct_gap_at": "zone-boundary point k = (−0.5, 0.5, 0.5)", "band_gap_with_spin_orbit_eV": 3.04}, "ground_state": {"method": "r²SCAN+rVV10", "program": "dft", "energy_above_hull_meV_per_atom": 172, "band_gap_eV": 2.2, "magnetic_order": "none"}, "notes_on_the_results": {"notes": ["Spin–orbit coupling doesn't change the gap in r²SCAN on this structure, and so is taken not to change HSE06's."]}, "run_times": {"this_property": ["HSE06 single point with band energies (72 atoms, 12 k-points, bands at 7 k-points): 23 s on 32 vCPUs (AMD EPYC).", "r²SCAN single point, 2 runs (72 atoms): 12 s (18 k-points) and 48 s (60 k-points) on 16 vCPUs (Intel Xeon).", "r²SCAN single point with band energies, 2 runs (72 atoms, 18 k-points): 57 s (bands at 45 k-points) and 59 s (bands at 70 k-points) on 16 vCPUs (Intel Xeon).", "r²SCAN+SOC single point with band energies (72 atoms, 18 k-points, with a search for the band edges over many further k-points): 39 s on 16 vCPUs (Intel Xeon).", "Together these used 70 vCPU-minutes.", "Of these, the runs added for a study of the band edges with spin–orbit coupling (methods run: r²SCAN, r²SCAN+SOC) used 57 vCPU-minutes.", "A calculation may also rest on runs that weren't added for it."]}}